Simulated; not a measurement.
{"formula": "Pd8B2As", "space_group": "C2/m", "property": "plasma frequency and Fermi velocity", "method": {"name": "r²SCAN", "program": "The DFT code and BoltzTraP2 26.3.1", "known_error": "In our tests on 28 metals, its plasma frequencies missed the measured ones by 13% in the median and were mostly too high, most of all in the magnets Fe and FeSn, at 1.7 and 2.6 times the measured."}, "notes": ["BoltzTraP2 interpolated the bands from 3094 irreducible k-points. The sums over the Fermi surface are at 300 K, without spin–orbit coupling. The plasma frequency is Drude's, unscreened. All electrons are taken to have one mean free path λ, which isn't calculated. Correlations that make electrons heavier are left out."], "values": {"plasma_frequency_eV": 4.41, "rms_fermi_velocity_1e5_m_per_s": 5.09, "resistivity_times_mean_free_path_1e-16_ohm_m2": 13.5, "lowest_plasma_frequency_eV": 3.73, "highest_plasma_frequency_eV": 4.98, "resistivity_times_mean_free_path_along_best_axis_1e-16_ohm_m2": 10.6, "resistivity_times_mean_free_path_along_worst_axis_1e-16_ohm_m2": 17.9}, "structure": {"cell": {"a": 13.801, "b": 4.208, "c": 5.552, "beta": 111.67}, "sites": [["Pd", "4i", 0.0987, 0, 0.6944], ["Pd", "4i", 0.1938, 0, 0.3483], ["Pd", "4i", 0.3113, 0, 0.9659], ["Pd", "4i", 0.4601, 0, 0.7118], ["B", "4i", 0.3437, 0, 0.3497], ["As", "2a", 0, 0, 0]], "relaxed_in": "r²SCAN", "starting_structure": "a calculated one from the Alexandria database"}, "ground_state": {"method": "r²SCAN", "program": "dft", "energy_above_hull_meV_per_atom": 84, "magnetic_order": "none"}, "notes_on_the_results": {"notes": ["The plasma frequency is 4.98 eV along b, 4.41 at 23° from [10−1] and 3.73 at 25° from [101], with a root mean square of 4.41. On their own k-mesh, these sums have 0.39 states per eV and atom at the Fermi level.", "The resistivity times λ is 10.6 × 10⁻¹⁶ Ω m² along b, 13.7 at 19° from [10−1] and 17.9 at 30° from [101], with a harmonic mean of 13.5."]}, "run_times": {"this_property": ["r²SCAN single point with band energies, 9 runs (11 atoms, 315 k-points): from 14 s (bands at 152 k-points) to 25 s (bands at 1,009 k-points) on 16 vCPUs (AMD EPYC), summing to 2.8 min.", "BoltzTraP2, band interpolation and Boltzmann transport, 4 runs (11 atoms, 5 bands): from 4 s (152 irreducible k-points) to 47 s (3,094 irreducible k-points) on 4 vCPUs (Intel Xeon), summing to 62 s.", "Together these used 48 vCPU-minutes."]}}